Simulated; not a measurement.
{"formula": "C14H14N2O3", "space_group": "P-1", "property": "Bader charges", "method": {"name": "r²SCAN+rVV10, with Bader's analysis of the density", "program": "our DFT code", "known_error": "In our tests on over 100 crystals, our DFT code's and VASP's mean charges of an element differed by 0.01 e in the median, and by about 0.3 e at most, in perchlorates, where our DFT code's match a calculation with all the electrons."}, "notes": ["Sites are numbered by element in the order of the structure's list, and are given only where an element's atoms differ by 0.05 e or more.", "A Bader charge is not an oxidation state: in a salt it's usually smaller, and in an alloy it also counts how the atoms share the space.", "Our own script averages the atoms' charges, and gives any maximum of the density on a bond between two like atoms of a non-metal or metalloid to those atoms.", "The remaining notes are on the crystal's structure and ground state.", "In a crystal of molecules, the gap in r²SCAN+rVV10 was typically 35 to 45% narrower than by G₀W₀ in our tests."], "values": {"mean_charges_e": {"C": 0.35, "H": 0.09, "O": -1.2, "N": -1.3}, "charges_of_unlike_sites_e": {"C1": 0.34, "C2": 1.43, "C3": 0.35, "C4": 1.51, "C5": 0.01, "C6": 0.4, "C7": -0.04, "C8": -0.02, "C9": -0.01, "C10": 0.51, "C11": 0.0, "C12": -0.04, "C13": -0.03, "C14": 0.5, "H1": 0.06, "H2": 0.03, "H3": 0.08, "H4": 0.51, "H5": 0.02, "H6": 0.12, "H7": 0.06, "H8": 0.07, "H9": 0.11, "H10": 0.08, "H11": 0.04, "H12": 0.08, "H13": 0.02, "H14": 0.01, "O1": -1.25, "O2": -1.23, "O3": -1.12, "N1": -1.26, "N2": -1.33}, "mean_basin_volumes_Å3": {"C": 8.9, "H": 6.0, "O": 16.1, "N": 12.6}}, "structure": {"cell": {"a": 6.948, "b": 7.369, "c": 12.016, "alpha": 85.42, "beta": 82.29, "gamma": 68.67}, "sites": [["C", "2i", 0.139, 0.1561, 0.0147], ["C", "2i", 0.199, 0.988, 0.1965], ["C", "2i", 0.2185, 0.3222, 0.1597], ["C", "2i", 0.2248, 0.5369, 0.4472], ["C", "2i", 0.2343, 0.9891, 0.3135], ["C", "2i", 0.2352, 0.8377, 0.3855], ["C", "2i", 0.2519, 0.6347, 0.5434], ["C", "2i", 0.2597, 0.8167, 0.5056], ["C", "2i", 0.2675, 0.5713, 0.6543], ["C", "2i", 0.2743, 0.2347, 0.9303], ["C", "2i", 0.2852, 0.9406, 0.5788], ["C", "2i", 0.2912, 0.6955, 0.7286], ["C", "2i", 0.3008, 0.8767, 0.6907], ["C", "2i", 0.3558, 0.3882, 0.069], ["H", "2i", -0.0238, 0.2525, 0.0149], ["H", "2i", 0.0632, 0.4363, 0.1693], ["H", "2i", 0.1535, 0.0114, 0.9921], ["H", "2i", 0.1912, 0.6551, 0.2774], ["H", "2i", 0.2111, 0.2623, 0.8496], ["H", "2i", 0.249, 0.1138, 0.3479], ["H", "2i", 0.2623, 0.429, 0.6815], ["H", "2i", 0.2834, 0.3011, 0.2393], ["H", "2i", 0.2902, 0.0826, 0.5505], ["H", "2i", 0.3017, 0.6497, 0.8163], ["H", "2i", 0.3196, 0.9705, 0.7503], ["H", "2i", 0.3599, 0.5281, 0.0895], ["H", "2i", 0.4341, 0.1285, 0.9194], ["H", "2i", 0.5151, 0.2795, 0.0618], ["O", "2i", 0.1697, 0.8481, 0.1586], ["O", "2i", 0.2174, 0.3746, 0.4432], ["O", "2i", 0.278, 0.4144, 0.9631], ["N", "2i", 0.2008, 0.1435, 0.1271], ["N", "2i", 0.2114, 0.6694, 0.3579]], "relaxed_in": "r²SCAN+rVV10", "starting_structure": "a measured one from the Crystallography Open Database"}, "ground_state": {"method": "r²SCAN+rVV10", "program": "our DFT code", "energy_above_hull_meV_per_atom": 192, "magnetic_order": "none"}, "notes_on_the_results": {"notes": ["The remaining notes are on the crystal's structure and ground state.", "Its volume ends 9% smaller than in the measured structure from which it began. The calculation leaves out thermal and zero-point expansion."]}, "run_times": {"this_property": ["Our DFT code, r²SCAN+rVV10 single point with Bader charges (66 atoms, 80 k-points): 42 s on 16 vCPUs (AMD EPYC)."]}}